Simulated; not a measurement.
{"formula": "InAlTe2", "space_group": "I4/mcm", "property": "band gap under pressure", "method": {"name": "r²SCAN+rVV10, from cells of slightly less and more volume with the shape and atoms relaxed, at 0 K", "program": "dft", "known_error": "In our tests of r²SCAN on nine mostly stiff crystals without moments, the gap's dE/d ln V was on average 1.0 eV from the measured one and its dE/dP 7 meV per GPa, though a soft crystal's error per GPa can be many times that."}, "caution": "Some of these results are doubtful; see the notes after them.", "values": {"gap_slope_with_pressure_meV_per_GPa": null, "gap_slope_with_log_volume_eV": null, "least_direct_gap_slope_with_log_volume_eV": null, "hydrostatic_bulk_modulus_GPa": 27.3}, "structure": {"cell": {"a": 8.495, "c": 6.717}, "sites": [["In", "4a", 0, 0, 0.25], ["Al", "4b", 0, 0.5, 0.25], ["Te", "8h", 0.1695, 0.6695, 0]], "relaxed_in": "r²SCAN+rVV10", "starting_structure": "a calculated one, made by putting other elements into a structure from the Materials Project or the Crystallography Open Database and relaxing it with the learned potential PET-OMat"}, "ground_state": {"method": "r²SCAN+rVV10", "program": "dft", "energy_above_hull_meV_per_atom": 0, "band_gap_eV": 0.05, "band_gap_with_spin_orbit_eV": 0.0, "magnetic_order": "none"}, "notes_on_the_results": {"notes": ["With 1% less and more volume (steps of 0.01 in ln V), and the shape and atoms relaxed, the pressure changes by +0.28 and −0.27 GPa, which is a bulk modulus of 27.3 GPa. Each 1% of volume changes a by 0.41% and c by 0.18%.", "The r²SCAN+rVV10 gap falls under 0.05 eV, which counts as none, when squeezed, so no slope is given. From the squeezed cell to the stretched one, the conduction bands begin 0.026, 0.053 and 0.080 eV above the top of the valence bands.", "Its elastic constants didn't settle whether the structure is mechanically stable, and these results are for it with its symmetry kept.", "Spin–orbit coupling closes the gap in r²SCAN+rVV10, so these values, which leave it out, may be far off.", "The remaining notes are on the crystal's structure and ground state.", "In r²SCAN+rVV10, a gap as narrow as this crystal's is often half the real one, or less."]}, "run_times": {"this_property": ["r²SCAN+rVV10 relaxation in a fixed cell, 5 runs (8 atoms, 360 k-points): from 8 s (1 step) to 12 s (3 steps) on 16 vCPUs (AMD EPYC), summing to 47 s.", "r²SCAN+rVV10 single point with band energies, 3 runs (8 atoms, 192 k-points, bands at 96 k-points): 8 to 14 s each on 16 vCPUs (AMD EPYC), summing to 32 s.", "Together these used 21 vCPU-minutes."]}}